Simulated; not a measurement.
{"formula": "Y2HfFe9", "space_group": "R-3m", "property": "magnetic ground state among collinear orders", "method": {"name": "r²SCAN", "program": "dft", "known_error": "On metals of V to Ni other than oxides and halides in our tests, it told rightly whether a magnet has a net moment or is an antiferromagnet in 82 of 96, made strong magnets' net moments 14% too large on average, and gave moments to 13 of 22 that have no magnetic order. Its competing phases and elements may have used any of our builds. Put on one zero, their energies agreed within 0.13 meV per atom in nine of ten, but about one magnetic run in fifty ended in another state."}, "notes": ["The moments are spins alone, and a site's is that within a sphere whose radius is about 0.4 of its atom's shortest bond.", "A label such as Fe1 counts that element's sites, in the structure's order.", "The values with spin–orbit coupling rest on a further run, with no atom moved and the spins started along c. All the others leave it out.", "Moments that are too large can reverse the polarisation's sign, as they do in iron.", "r²SCAN puts the magnetic metals Cr, Fe and Co too low in energy beside many of their compounds, so one that has been made can seem unstable, most of all where that element is among its competing phases.", "In our tests r²SCAN made most magnetic metals' net moments too large, a few by over half. A weak moment can be several times too large, and even a large one may not be real."], "caution": "Some of these results are doubtful; see the notes after them.", "values": {"magnetic_order": "ferrimagnetic", "kind_of_order_is_decided_in_this_method": true, "net_moment_μB_per_formula_unit": 19.09, "magnetisation_T": 1.23, "site_moments_μB": {"Y": -0.48, "Hf": -0.64, "Fe1": 2.53, "Fe2": 2.61, "Fe3": 2.64}, "spin_polarisation_at_fermi_level_percent": -49, "with_spin_orbit": {"sizes_of_spin_moments_μB": {"Y": 0.49, "Hf": 0.65, "Fe": {"from": 2.52, "to": 2.62}}, "net_spin_moment_μB_per_formula_unit": 18.9}, "without_it_on_the_same_k_points": {"sizes_of_spin_moments_μB": {"Y": 0.49, "Hf": 0.66, "Fe": {"from": 2.52, "to": 2.63}}, "net_spin_moment_μB_per_formula_unit": 18.89}, "list_of_orders": [{"order": "parallel spins on Fe1, Fe2 and Fe3 with Hf opposed", "energy_meV_per_magnetic_atom": 0}, {"order": "spins opposed in none of the Fe2–Fe3 pairs at 2.43 Å, none at 2.44 Å and all of the Fe1–Fe3 pairs at 2.58 Å", "energy_meV_per_magnetic_atom": 104}, {"order": "spins opposed in none of the Fe2–Fe3 pairs at 2.43 Å, all at 2.44 Å and none of the Fe1–Fe3 pairs at 2.58 Å", "energy_meV_per_magnetic_atom": 130}, {"order": "spins opposed in all of the Fe2–Fe3 pairs at 2.43 Å, none at 2.44 Å and none of the Fe1–Fe3 pairs at 2.58 Å", "energy_meV_per_magnetic_atom": 139}]}, "structure": {"cell": {"a": 5.074, "c": 24.423}, "sites": [["Y", "6c", 0, 0, 0.1414], ["Hf", "3a", 0, 0, 0], ["Fe", "3b", 0, 0, 0.5], ["Fe", "6c", 0, 0, 0.3327], ["Fe", "18h", 0.166, 0.834, 0.413]], "relaxed_in": "r²SCAN", "starting_structure": "a guess, made by putting other elements into a known structure and scaling its cell"}, "ground_state": {"method": "r²SCAN", "program": "dft", "energy_above_hull_meV_per_atom": 95}, "notes_on_the_results": {"notes": ["By their coarse meshes of k-points, the list's energies can be several meV off.", "The polarisation is averaged over about 0.1 eV, and is negative since it favours the minority spin.", "This is the lowest state found from 15 collinear starts. The list's distances and energies, per Fe, are from rougher runs with fewer k-points, on the structure relaxed from parallel spins. The list leaves out further states, from +177 up."]}}